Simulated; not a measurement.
{"formula": "C5H6NO3P", "space_group": "Pna2_1", "property": "refractive index and optical absorption", "method": {"name": "r²SCAN+rVV10 by independent particles, moved to HSE06's gap, without excitons, local fields, phonons or spin–orbit coupling", "program": "dft", "known_error": "In our tests on three crystals of molecules or rare-gas atoms the refractive index was 6 to 9% too high, partly because their relaxed cells are denser than the measured ones."}, "notes": ["Local fields, which are strong in a molecule or a molecular ion, would lower the index most along its bonds, and can halve the birefringence, though they hardly changed a carbonate's.", "The onsets rest on HSE06's gap, which is too narrow in such crystals, and leave out excitons, which lower a real edge and so take back much of that error, or reverse it. In our two tests, that gap lay 0.3 and 0.4 eV above the measured edge of absorption.", "The remaining notes are on the crystal's structure and ground state.", "In a crystal of molecules, the gap in r²SCAN+rVV10 was typically 35 to 45% narrower than by G₀W₀ in our tests."], "structure": {"cell": {"a": 7.343, "b": 10.804, "c": 7.684}, "sites": [["C", "4a", 0.1101, 0.2547, 0], ["C", "4a", 0.1427, 0.377, 0.0428], ["C", "4a", 0.2015, 0.1904, 0.2783], ["C", "4a", 0.2059, 0.4054, 0.2083], ["C", "4a", 0.2363, 0.311, 0.3294], ["H", "4a", 0.0204, 0.3519, 0.6329], ["H", "4a", 0.0594, 0.2253, 0.8742], ["H", "4a", 0.1058, 0.0709, 0.0851], ["H", "4a", 0.1171, 0.4478, 0.9468], ["H", "4a", 0.2153, 0.1124, 0.3653], ["H", "4a", 0.2328, 0.5013, 0.2418], ["P", "4a", 0.1925, 0.845, 0.0509], ["O", "4a", 0.0466, 0.9427, 0.0435], ["O", "4a", 0.1333, 0.4079, 0.6323], ["O", "4a", 0.149, 0.7242, 0.1387], ["N", "4a", 0.1399, 0.1658, 0.1179]], "relaxed_in": "r²SCAN+rVV10", "starting_structure": "a measured one from the Crystallography Open Database"}, "values": {"refractive_index_at_long_wavelengths": 1.71, "electronic_permittivity": 2.91, "refractive_index_at_589_nm": 1.74, "refractive_index_at_589_nm_by_polarisation": {"along a": 1.58, "along b": 1.82, "along c": 1.81}, "birefringence_at_long_wavelengths": 0.219, "birefringence_at_589_nm": 0.238, "abbe_number": 33, "onset_of_direct_absorption_at_1_per_μm_eV": 4.85, "onset_above_band_gap_eV": 0.14, "onset_of_direct_absorption_at_10_per_μm_eV": 5.2, "direct_absorption_at_589_nm_per_μm": 0, "efficiency_of_an_ideal_solar_cell_0.5_μm_thick_by_direct_absorption_percent": 0.0}, "ground_state": {"method": "r²SCAN+rVV10", "program": "dft", "energy_above_hull_meV_per_atom": 186, "magnetic_order": "none"}, "notes_on_the_results": {"notes": ["Every transition is moved up by 1.20 eV, which makes the least direct gap 4.74 eV, as in HSE06. The band gap in HSE06 is 4.71 eV, and without phonons nothing is absorbed between the two.", "The transition across r²SCAN+rVV10's least direct gap, at Γ, is weak: its Kane energy 2|p|²/m is 0.03 eV, as a mean over polarisations (0.02 along a, 0.00 along b and 0.07 along c). That is summed over the 2 transitions within about 0.03 eV of the lowest. The first transition at that point whose mean Kane energy is 1 eV or more lies 1.27 eV higher.", "Some polarisation reaches 1 per μm at 4.77 eV, and at 5.12 eV all of them do, a spread of 0.34 eV. By axis, it is first reached at 5.12 eV along a, 5.10 eV along b and 4.77 eV along c.", "Up to 12 eV, the mean ε₂, smoothed by 0.1 eV, has peaks of 3.7 at 6.1 eV, 3.5 at 7.1 eV and 0.86 at 7.9 eV.", "The remaining notes are on the crystal's structure and ground state.", "Its volume ends 5% smaller than in the measured structure from which it began. The calculation leaves out thermal and zero-point expansion."]}, "run_times": {"this_property": ["HSE06 single point with band energies (64 atoms, 8 k-points, bands at 4 k-points): 50 s on 16 vCPUs (Intel Xeon).", "r²SCAN+rVV10 single point with independent-particle optics (64 atoms, 36 k-points, 259 bands, k·p interpolation between the k-points): 42 s on 16 vCPUs (AMD EPYC).", "r²SCAN+rVV10 single point with independent-particle optics (64 atoms, 36 k-points, 1 k-point for the optics, 95 empty bands): 47 s on 16 vCPUs (Intel Xeon).", "Together these used 37 vCPU-minutes."]}}